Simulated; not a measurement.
{"formula": "LaNiGeN", "space_group": "P4/nmm", "property": "magnetic ground state among collinear orders", "method": {"name": "r²SCAN", "program": "dft", "known_error": "On metals of V to Ni other than oxides and halides in our tests, it told rightly whether a magnet has a net moment or is an antiferromagnet in 82 of 96, made strong magnets' net moments 14% too large on average, and gave moments to 13 of 22 that have no magnetic order. Its competing phases and elements may have used any of our builds. Put on one zero, their energies agreed within 0.13 meV per atom in nine of ten, but about one magnetic run in fifty ended in another state."}, "notes": ["The moments are spins alone, and a site's is that within a sphere whose radius is about 0.4 of its atom's shortest bond.", "Plain r²SCAN's moments in the antiferromagnetic metals that we tested were about right where the measured ones are large, but 1 to 2 μB too high where those are about 2 μB or less. Plain r²SCAN also gives moments, small or large, to many metals that have no magnetic order."], "caution": "Some of these results are doubtful; see the notes after them.", "structure": {"origin_choice": 2, "cell": {"a": 3.848, "c": 8.658}, "sites": [["La", "2c", 0.25, 0.25, 0.3458], ["Ni", "2a", 0.75, 0.25, 0], ["Ge", "2c", 0.25, 0.25, 0.8482], ["N", "2c", 0.25, 0.25, 0.626]], "relaxed_in": "r²SCAN", "starting_structure": "a calculated one, made by putting other elements into a structure from the Materials Project or the Crystallography Open Database and relaxing it with the learned potential PET-OMat"}, "values": {"magnetic_order": "antiferromagnetic", "kind_of_order_is_decided_in_this_method": false, "net_moment_μB_per_formula_unit": 0.0, "site_moments_μB": {"Ni": [0.35, -0.35]}, "list_of_orders": [{"order": "the ground state's order (spins opposed in all of the Ni–Ni pairs at 8.65 Å)", "energy_meV_per_magnetic_atom": -3.5}, {"order": "parallel spins", "energy_meV_per_magnetic_atom": 0}, {"order": "no moments", "energy_meV_per_magnetic_atom": 3.7}]}, "ground_state": {"method": "r²SCAN", "program": "dft", "energy_above_hull_meV_per_atom": 0}, "notes_on_the_results": {"notes": ["By their coarse meshes of k-points, the list's energies can be several meV off.", "The magnetic order is undecided, since the lowest states are too close to rank with confidence. The values are for one of them. Spins are parallel out to 8.61 Å, and opposed in all of the Ni–Ni pairs at 8.66 Å and in all at 9.08 Å. The spins form alternating (001) layers, 8.7 Å apart. DFT often gives a metal weak moments that the real one lacks, so this one's may not be real.", "This is the lowest state found from nine collinear starts. The list's distances and energies, per Ni, are from rougher runs with fewer k-points, on the structure relaxed from parallel spins. With the two compared states relaxed and with the full k-points, this state lies 3.4 meV per Ni below parallel spins."]}}